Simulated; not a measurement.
{"formula": "Mg2Ir3Sn", "space_group": "Cmmm", "property": "relaxed structure and formation energy", "method": {"name": "r²SCAN", "program": "our DFT code", "known_error": "On alloys and other crystals with few anions or none in our tests, it missed measured formation enthalpies by 0.05 eV per atom and volumes by 1.5% on average. Its competing phases and elements may have used any of our builds. Put on one zero, their energies agreed within 0.13 meV per atom in nine of ten, but about one magnetic run in fifty ended in another state."}, "notes": ["A learned potential took the relaxation's first steps, and DFT finished it. No distortion of lower symmetry was looked for, except any that an order of spins or orbitals brings, so the crystal may be unstable against one.", "The values with spin–orbit coupling rest on a further run, with no atom moved. All the others leave it out. In our tests on six compounds, our DFT code and VASP differed by 0.01 eV per atom on average in the coupling's effect on the formation energy.", "The hull is built from a list of measured and predicted phases of these elements, in the same method. Most of those were relaxed by a learned potential and then loosely by DFT, which in a few left the potential's cell as it was.", "In our tests the cohesive energies of 22 transition metals missed by 0.4 eV per atom on average, and a compound carries its elements' errors in proportion.", "The states at the Fermi level are averaged over about 0.1 eV.", "A label such as Ir1 counts that element's sites, in the structure's order.", "The formation energy is relative to hcp Mg, fcc Ir and grey Sn.", "r²SCAN puts grey tin, the reference for Sn, about 0.1 eV per atom too far below white tin, the metal (against the real difference in Mehl et al., arXiv:2010.07168). So a metal's formation energy can be about 0.1 eV too high for each Sn atom, as our fit to measured intermetallics also finds, with a wide scatter. That changes its energy above the hull only where elemental Sn is a competing phase."], "structure": {"cell": {"a": 4.422, "b": 13.228, "c": 3.158}, "sites": [["Mg", "4i", 0, 0.3298, 0], ["Ir", "2c", 0.5, 0, 0.5], ["Ir", "4j", 0, 0.1654, 0.5], ["Sn", "2a", 0, 0, 0]], "relaxed_in": "r²SCAN", "before_relaxation": {"source": "a calculated one from the Alexandria database", "space_group": "Cmmm", "cell": {"a": 4.468, "b": 13.346, "c": 3.183}, "sites": [["Mg", "4i", 0, 0.33, 0], ["Ir", "2c", 0.5, 0, 0.5], ["Ir", "4j", 0, 0.1655, 0.5], ["Sn", "2a", 0, 0, 0]]}}, "values": {"formation_energy_eV_per_atom": -0.392, "energy_above_hull_meV_per_atom": 35, "cohesive_energy_eV_per_atom": 5.07, "band_gap_eV": 0.0, "states_at_fermi_level_per_eV_per_atom": 0.2, "unenhanced_sommerfeld_coefficient_mJ_per_K2_per_mol_of_atoms": 0.46, "density_g_per_cm3": 13.37, "volume_Å3_per_atom": 15.39, "magnetic_order": "none", "formation_energy_with_spin_orbit_eV_per_atom": -0.363, "band_gap_with_spin_orbit_eV": 0.0, "states_at_fermi_level_with_spin_orbit_per_eV_per_atom": 0.2, "dimensions_of_bonding": 3, "is_polar": false, "nearest_neighbours_Å": {"Mg–Ir": 2.69, "Ir–Sn": 2.7}, "neighbours": {"Mg": "8 Ir (2 at 2.69, 4 at 2.72 and 2 at 2.75 Å), 4 Mg (2 at 3.06 and 2 at 3.16 Å) and 2 Sn at 3.16 Å", "Ir1": "4 Sn at 2.72 Å, 4 Mg at 2.75 Å and 6 Ir (4 at 3.11 and 2 at 3.16 Å)", "Ir2": "6 Mg (2 at 2.69 and 4 at 2.72 Å), 2 Sn at 2.70 Å and 6 Ir (2 at 3.11, 2 at 3.15 and 2 at 3.16 Å)", "Sn": "8 Ir (4 at 2.70 and 4 at 2.72 Å), 4 Mg at 3.16 Å and 2 Sn at 3.16 Å"}, "lowest_mixture_of_other_formulas": [{"formula": "MgIr2Sn", "space_group": "Fm-3m", "share_of_atoms": 0.533, "formation_energy_eV_per_atom": -0.365, "structure_is_from": "the Materials Project"}, {"formula": "Mg2Ir3", "space_group": "C2/m", "share_of_atoms": 0.333, "formation_energy_eV_per_atom": -0.377, "structure_is_from": "the Materials Project"}, {"formula": "Mg2IrSn", "space_group": "P6_3/mmc", "share_of_atoms": 0.133, "formation_energy_eV_per_atom": -0.452, "structure_is_from": "OQMD"}], "energy_above_that_mixture_meV_per_atom": -11}, "notes_on_the_results": {"notes": ["The crystal lies 35 meV per atom above another structure of this formula, one built by analogy with a form of Mg₂Rh₃Sn, in space group P-3m1. That structure has a formation energy of −0.427 eV per atom and 15.3 Å³ per atom, and is listed with 6 atoms in its primitive cell. On its own mesh of k-points, that structure's gap is zero in r²SCAN.", "The relaxed crystal is itself among the listed phases, one from Alexandria.", "No lower state came from starting with parallel spins."]}, "run_times": {"relaxation_and_ground_state": ["The learned potential PET-MAD, first guess at the structure, which DFT may not use (6 atoms): 16 s on 4 vCPUs (AMD EPYC).", "Our DFT code, r²SCAN single point, 5 runs (6 atoms): from 5 s (336 k-points, light settings) to 14 s (336 k-points, spin-polarised, light settings) on 4 vCPUs, summing to 43 s.", "Our DFT code, r²SCAN relaxation, 2 runs (6 atoms, 4 steps): 9 s (384 k-points) and 22 s (972 k-points) on 4 vCPUs (Intel Xeon 6975P-C).", "Our DFT code, r²SCAN single point with band energies (6 atoms, 486 k-points, bands at 382 k-points): 24 s on 4 vCPUs (AMD EPYC).", "Our DFT code, r²SCAN single point with density of states (6 atoms, 243 k-points, 1,944-point k-mesh for the density of states): 6 s on 4 vCPUs (Intel Xeon 6975P-C).", "Our DFT code, r²SCAN+SOC single point with density of states (6 atoms, 243 k-points, 1,944-point k-mesh for the density of states): 45 s on 4 vCPUs (Intel Xeon 6975P-C).", "Together these used 11 vCPU-minutes."]}}